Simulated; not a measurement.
{"material": "amorphous Si₅₄Ca₃₅La₁₁ oxynitride with 17% N", "family": "silicate glasses and oxynitrides", "design": {"base": "Si", "second": "La", "second_percent": 11, "third": "Ca", "third_percent": 35, "fourth": null, "fourth_percent": 0, "nitrogen": 17}, "nominal_atomic_percent": {"Ca": 14.17, "La": 4.45, "N": 10.12, "O": 49.4, "Si": 21.86}, "method": "One cell of this glass, which learned potentials quenched from the melt and DFT then relaxed. One cell's values scatter about the glass's. Springs kept the hot anions from pairing. So fast a quench leaves more disorder than a real glass has, and the composition may really crystallise or unmix. VASP then calculated the cells in r²SCAN+rVV10 at one k-point, without spin. A cell counts as relaxed if no force is over 0.15 eV/Å. A learned potential proposes how the ions follow a strain or a field, and directions in which it slides are pinned. That can leave one cell's modulus a fifth too high. The moduli are Voigt's averages, an upper bound. Neighbours are counted within 1.32 times the cation's usual distance to its three nearest anions, and their means are over the cations. The mean bond length averages each kind of bond's median. The formation energy is from the elements' crystals and molecules, whose runs had their own cutoff and k-meshes, with no correction. The electrons' responses are plain r²SCAN's. The spectrum is of independent electrons on a finer mesh, with the empty bands raised by HSE06's shift. Tauc's line is fitted where α is 30,000 to 200,000 per cm, and no gap is given where it ends well below the cells' lowest transitions. The index is at 633 nm, from ε∞ in a finite field, with that spectrum's dispersion.", "check_against_measurements": {"summary": "Against measurements on dense films and bulk glasses of oxides and oxynitrides, this method's mean error, and its root-mean-square error in a change, were: density 1% low and 5% (45 cases); Young's modulus 18% low and 21% (29 cases); index 1% high and 3% (34 cases); dielectric constant κ 3% low and 37% (76 cases); Tauc gap 13% low and 23% (31 cases, and 1 with no value). Over amorphous materials of all sorts, they were 1% high and 2% for 50 bond lengths, and 1% high and 13% for 53 coordination numbers. No formation energy or thermal conductivity was compared.", "properties": {"density": {"bar": "met", "least_change_taken_as_resolved": "12%"}, "Young's modulus": {"bar": "missed, with an error in a change of 21% (23% among films), against a bar of 11% and 64% for predicting no change", "least_change_taken_as_resolved": "26%"}, "refractive index": {"bar": "missed, with an error in a change of 4.1% among films, against a bar of 3.5% and 19% for predicting no change", "least_change_taken_as_resolved": "7%"}, "dielectric constant κ": {"bar": "missed, with an error in a change of 37% (45% among films), against a bar of 15% and 90% for predicting no change", "least_change_taken_as_resolved": "45%"}, "Tauc gap": {"bar": "missed, with an error in a change of 23%, against a bar of 9% and 39% for predicting no change", "least_change_taken_as_resolved": "26%"}, "mean bond length": {"bar": "missed, with an error in a change of 2.7% among films, against a bar of 2% and 22% for predicting no change", "least_change_taken_as_resolved": "4%"}, "mean coordination number": {"bar": "missed, with an error in a change of 13% (15% among films), against a bar of 10% and 69% for predicting no change", "least_change_taken_as_resolved": "17%"}}}, "atoms_in_the_cell": {"Ca": 14, "La": 4, "N": 10, "O": 49, "Si": 22}, "density_g_per_cm3": 3.311, "youngs_modulus_gpa": 83.356, "mean_coordination": 5.075, "mean_bond_length_angstrom": 2.114, "formation_energy_ev_per_atom": -2.879, "static_dielectric_constant": 10.365, "refractive_index": 1.757, "tauc_gap_ev": 5.52, "bulk_modulus_gpa": 69.181, "shear_modulus_gpa": 32.08, "electronic_dielectric_constant": 3.024, "hse06_gap_between_levels_at_gamma_ev": 4.259, "failures": [], "structure_from_the_learned_potential": {"cubic_cell_side_angstrom": 11.064, "positions_angstrom": {"Ca": [[7.872, 5.881, 9.553], [4.962, 4.7, 1.188], [2.257, 7.449, 8.075], [9.595, 8.358, 7.986], [10.714, 4.929, 6.239], [0.62, 0.09, 5.833], [10.878, 1.159, 2.582], [5.033, 7.647, 10.845], [6.002, 2.932, 6.038], [3.003, 6.328, 3.427], [8.936, 4.183, 2.975], [7.982, 9.097, 10.947], [8.229, 0.61, 8.156], [10.376, 7.699, 2.904]], "La": [[4.088, 9.268, 5.536], [3.249, 1.626, 10.963], [6.638, 0.482, 3.012], [3.316, 1.99, 3.806]], "N": [[3.438, 6.523, 1.0], [6.012, 10.013, 7.429], [1.154, 10.82, 10.153], [7.99, 7.791, 3.145], [10.151, 4.965, 10.348], [3.108, 9.016, 3.169], [7.52, 7.847, 6.041], [4.971, 7.484, 7.273], [0.614, 9.551, 1.773], [2.05, 1.364, 8.088]], "O": [[0.657, 6.347, 4.35], [3.067, 0.353, 5.845], [4.763, 1.389, 7.529], [6.228, 3.278, 8.938], [0.221, 7.291, 6.799], [9.238, 6.124, 1.614], [5.375, 9.264, 1.292], [2.796, 4.121, 2.471], [3.757, 3.51, 9.813], [0.824, 3.837, 8.568], [2.533, 7.56, 5.778], [4.378, 0.309, 2.49], [9.951, 0.872, 4.532], [8.842, 5.349, 5.006], [0.578, 6.592, 1.024], [5.903, 9.303, 4.223], [4.47, 5.795, 5.04], [3.381, 2.923, 5.997], [5.579, 2.209, 4.017], [1.869, 8.286, 10.547], [0.644, 8.943, 4.509], [1.693, 5.906, 9.838], [0.085, 3.566, 2.587], [10.568, 1.496, 8.823], [0.187, 2.563, 6.438], [8.924, 6.015, 7.508], [10.175, 1.066, 0.317], [3.039, 10.249, 0.709], [8.014, 2.129, 10.398], [9.474, 10.331, 9.566], [5.544, 5.501, 10.018], [6.611, 5.293, 6.464], [7.312, 8.094, 8.821], [1.51, 0.171, 3.739], [3.726, 10.627, 9.071], [4.432, 4.851, 7.618], [1.658, 9.654, 7.655], [7.083, 7.124, 0.535], [6.096, 0.679, 9.541], [9.65, 7.595, 10.457], [6.892, 5.236, 2.354], [8.546, 2.153, 2.071], [1.891, 1.891, 1.707], [8.213, 10.085, 4.479], [1.39, 3.717, 0.135], [9.55, 10.499, 6.727], [7.787, 0.006, 0.917], [7.731, 1.242, 6.024], [5.553, 2.414, 0.436]], "Si": [[4.061, 9.832, 1.988], [1.455, 3.495, 1.776], [2.102, 10.779, 8.679], [1.555, 9.707, 3.211], [0.984, 7.536, 5.389], [1.545, 9.654, 0.372], [6.435, 8.356, 7.459], [10.605, 0.319, 9.986], [0.619, 2.352, 7.94], [5.044, 5.949, 6.508], [0.658, 4.589, 10.008], [6.4, 2.193, 10.166], [8.588, 1.366, 0.686], [3.274, 1.605, 6.853], [7.375, 8.633, 4.448], [5.173, 0.012, 8.338], [10.176, 6.328, 0.236], [4.898, 4.357, 9.095], [8.845, 0.192, 5.453], [8.013, 6.133, 6.162], [2.038, 6.761, 0.211], [7.606, 6.635, 1.989]]}}, "structure_relaxed_by_dft": {"cubic_cell_side_angstrom": 11.007, "positions_angstrom": {"Ca": [[7.774, 5.776, 9.517], [4.978, 4.728, 1.223], [2.257, 7.355, 8.014], [9.547, 8.29, 8.053], [10.631, 4.906, 6.261], [0.645, 0.086, 5.804], [10.847, 1.153, 2.56], [5.005, 7.606, 10.691], [6.048, 2.955, 5.998], [2.976, 6.308, 3.41], [8.928, 4.15, 3.039], [7.863, 9.029, 11.003], [8.177, 0.596, 8.128], [10.309, 7.692, 2.858]], "La": [[4.037, 9.188, 5.517], [3.386, 1.509, 11.0], [6.652, 0.497, 3.037], [3.321, 1.994, 3.767]], "N": [[3.426, 6.535, 0.987], [6.01, 10.0, 7.414], [1.15, 10.76, 10.08], [7.93, 7.761, 3.118], [10.068, 4.929, 10.28], [3.134, 8.992, 3.138], [7.441, 7.806, 6.029], [4.902, 7.476, 7.284], [0.627, 9.523, 1.752], [1.99, 1.333, 7.949]], "O": [[0.563, 6.324, 4.301], [3.15, 0.369, 5.774], [4.757, 1.444, 7.47], [6.237, 3.328, 8.847], [0.192, 7.273, 6.771], [9.183, 6.056, 1.644], [5.435, 9.181, 1.245], [2.825, 4.087, 2.422], [3.734, 3.314, 9.65], [0.79, 3.827, 8.476], [2.503, 7.431, 5.711], [4.396, 0.337, 2.327], [9.925, 0.839, 4.491], [8.747, 5.3, 5.039], [0.568, 6.528, 1.031], [5.865, 9.3, 4.212], [4.513, 5.833, 4.984], [3.298, 2.962, 5.937], [5.573, 2.197, 4.017], [1.786, 8.212, 10.435], [0.674, 8.917, 4.48], [1.682, 5.849, 9.774], [0.116, 3.532, 2.566], [10.487, 1.487, 8.773], [0.093, 2.553, 6.373], [8.867, 5.999, 7.525], [10.137, 1.081, 0.334], [3.078, 10.072, 0.632], [8.01, 2.166, 10.33], [9.393, 10.273, 9.567], [5.417, 5.441, 9.968], [6.547, 5.281, 6.542], [7.218, 8.026, 8.837], [1.54, 0.195, 3.728], [3.716, 10.632, 9.027], [4.312, 4.86, 7.568], [1.739, 9.575, 7.575], [6.999, 6.967, 0.544], [6.032, 0.749, 9.524], [9.567, 7.572, 10.477], [6.871, 5.154, 2.438], [8.507, 2.167, 2.087], [1.907, 1.853, 1.678], [8.198, 10.011, 4.471], [1.378, 3.673, 0.101], [9.523, 10.442, 6.723], [7.737, 0.044, 0.918], [7.709, 1.246, 5.976], [5.594, 2.535, 0.448]], "Si": [[4.105, 9.748, 1.935], [1.473, 3.461, 1.728], [2.094, 10.73, 8.608], [1.578, 9.676, 3.178], [0.942, 7.491, 5.351], [1.537, 9.58, 0.335], [6.379, 8.334, 7.457], [10.544, 0.321, 9.944], [0.577, 2.337, 7.863], [4.988, 5.952, 6.494], [0.632, 4.547, 9.935], [6.396, 2.267, 10.101], [8.552, 1.401, 0.69], [3.262, 1.634, 6.791], [7.322, 8.587, 4.437], [5.152, 0.068, 8.29], [10.099, 6.267, 0.255], [4.81, 4.3, 9.011], [8.828, 0.179, 5.437], [7.943, 6.115, 6.185], [2.017, 6.716, 0.198], [7.552, 6.552, 2.015]]}}, "run_times": ["melt and quench on the learned potential PET-MAD-S 1.6 (with VASP's single points, to correct its pressure), 6 runs (99 to 103 atoms): 5,817 to 8,461 s each on 4 vCPUs (AMD EPYC).", "r²SCAN+rVV10 relaxation in VASP, 6 runs (99 to 103 atoms): 422 to 1,008 s each on 16 vCPUs (AMD EPYC, Intel Xeon).", "r²SCAN response to a field in VASP, 4 runs (99 to 103 atoms): 1,550 to 8,578 s each on 16 vCPUs (AMD EPYC).", "r²SCAN+rVV10 force constants in VASP, 4 runs (99 to 103 atoms): 623 to 861 s each on 16 vCPUs (AMD EPYC).", "r²SCAN+rVV10 elastic constants in VASP, 6 runs (99 to 103 atoms): 791 to 1,495 s each on 16 vCPUs (AMD EPYC).", "HSE06 levels in VASP, 4 runs (99 to 103 atoms): 143 to 233 s each on 16 vCPUs (AMD EPYC).", "r²SCAN optical spectrum in VASP, 4 runs (99 to 103 atoms): 677 to 1,154 s each on 16 vCPUs (AMD EPYC)."]}